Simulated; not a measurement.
{"formula": "SrAg2Au3", "space_group": "P6/mmm", "property": "plasma frequency and Fermi velocity", "method": {"name": "r²SCAN", "program": "The DFT code and BoltzTraP2 26.3.1", "known_error": "In our tests on 28 metals, its plasma frequencies missed the measured ones by 13% in the median and were mostly too high, most of all in the magnets Fe and FeSn, at 1.7 and 2.6 times the measured."}, "notes": ["BoltzTraP2 interpolated the bands from 330 irreducible k-points. The sums over the Fermi surface are at 300 K, without spin–orbit coupling. The plasma frequency is Drude's, unscreened. All electrons are taken to have one mean free path λ, which isn't calculated. Correlations that make electrons heavier are left out."], "values": {"plasma_frequency_eV": 5.92, "rms_fermi_velocity_1e5_m_per_s": 9.35, "resistivity_times_mean_free_path_1e-16_ohm_m2": 13.8, "lowest_plasma_frequency_eV": 5.33, "highest_plasma_frequency_eV": 6.95, "resistivity_times_mean_free_path_along_best_axis_1e-16_ohm_m2": 10.7, "resistivity_times_mean_free_path_along_worst_axis_1e-16_ohm_m2": 16.2}, "structure": {"cell": {"a": 5.657, "c": 4.613}, "sites": [["Sr", "1a", 0, 0, 0], ["Ag", "2c", "1/3", "2/3", 0], ["Au", "3g", 0.5, 0, 0.5]], "relaxed_in": "r²SCAN", "starting_structure": "a calculated one from the Open Quantum Materials Database"}, "ground_state": {"method": "r²SCAN", "program": "dft", "energy_above_hull_meV_per_atom": 44, "magnetic_order": "none"}, "notes_on_the_results": {"notes": ["The plasma frequency is 5.33 eV in the ab plane and 6.95 along c, with a root mean square of 5.92. On their own k-mesh, these sums have 0.33 states per eV and atom at the Fermi level.", "The resistivity times λ is 16.2 × 10⁻¹⁶ Ω m² in the ab plane and 10.7 along c, with a harmonic mean of 13.8."]}, "run_times": {"this_property": ["r²SCAN single point with band energies, 2 runs (6 atoms, 441 k-points): 6 s (bands at 152 k-points) and 12 s (bands at 60 k-points) on 4 vCPUs (AMD EPYC).", "r²SCAN single point with band energies, 3 runs (6 atoms, 441 k-points): from 7 s (bands at 330 k-points) to 13 s (bands at 320 k-points) on 16 vCPUs (AMD EPYC), summing to 31 s.", "BoltzTraP2, band interpolation and Boltzmann transport, 3 runs (6 atoms, 4 bands): from 9 s (152 irreducible k-points) to 11 s (330 irreducible k-points) on 4 vCPUs (AMD EPYC), summing to 31 s.", "Together these used 12 vCPU-minutes."]}}